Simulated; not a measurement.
{"material": "AuAl₂ on 6H-SiC(0001)", "family": "contacts to silicon carbide", "design": {"semiconductor": "6H-SiC", "face": "(0001)", "contact": "AuAl2"}, "name": "AuAl₂ on 6H-SiC(0001)", "semiconductor": "6H-SiC", "semiconductor_face": "(0001)", "contact": "AuAl2", "contact_structure": "fluorite type", "contact_space_group": "Fm-3m", "spin": "none, so any magnetic order is left out", "terminating_element": null, "segregated_element": null, "method": "Periodic cells of alternating semiconductor and contact, each with two interfaces and its own orientation of the contact, which takes the strain. The learned potential PET-MAD chose each cell's endings and arrangement. Our DFT code then relaxed all but the semiconductor's middle in r²SCAN (PAW, 480 eV). A barrier joins r²SCAN's Fermi level to the bulk's HSE06 band edges through the electrostatic potential in that middle, with spin–orbit coupling in the valence edge. It is the named face's, and the interface energy is the mean of that face's and the opposite one's. The interface energy is against the bulk semiconductor and the strained contact, whose strain energy is the learned potential's, at the chemical potentials given, which are in the middle of any range that is left free, and against the pure element for any added atoms. That with no reservoir has each cell at the potentials that favour it least, of those that the two crystals allow. A relaxation has settled once its forces are under 0.12 eV/Å and the next step promises under 0.03 eV, or once they are under 0.35 eV/Å and two steps have gained under 0.03 eV.", "check_against_measurements": {"summary": "This method failed its comparison with measurements on such contacts. Against 8 published barriers of cleanly laid or reacted contacts on bare 6H-SiC, it was 0.39 eV off (root mean square), and 0.18 eV too high on average. Seven more, on oxygen-covered 3C-SiC, were 0.71 eV too low. Over all 15, the difference between two contacts was 0.51 eV off, which is worse than the 0.41 eV of predicting none, and had the right sign in only 12 of 23 pairs that differ by 0.2 eV or more. Most compounds, and interface energies, are unchecked. The calculated gaps are 0.11 to 0.14 eV under the measured ones in Hara's thesis (Kyoto University). So these values are this method's, and aren't known to be a real contact's.", "properties": {}}, "notes": ["with one cell, the barrier is that of the arrangement found, and another search could give a different one", "on this polar face the barrier is rough, as the potential's slope in the semiconductor's middle is followed in a straight line to the face", "every interface is clean and at 0 K; the search lets the outer 3 to 4 Å of each crystal mix, which for a reactive metal can take up most or all of the contact, as that may be only 11 Å thick", "the search is short and can miss the lowest arrangement, and the barriers have no image lowering or band bending", "the k-mesh is shifted to leave out the zone's centre, so states at a band's very edge aren't sampled; a negative barrier means that the Fermi level lies in the band, and its size is rough", "VASP supplied the band edges' small steps from the k-mesh to the true extrema, and the spin–orbit shift", "the search could add or remove outer atoms, so the element that meets the contact needn't be the one that usually ends this face"], "electron_barrier_eV": 1.61, "hole_barrier_eV": 1.3, "hse06_band_gap_eV": 2.91, "interface_energy_J_per_m2": 1.93, "interface_energy_with_no_reservoir_J_per_m2": 1.98, "values_are": "means over the cells", "cells_without_a_result": 0, "barrier_standard_error_eV": 0.27, "barrier_standard_error_is": "from the 0.27 eV by which such a contact's cells usually scatter", "chemical_potentials_against_the_elements_eV": {"Si": -0.36, "C": -0.36, "Au": -0.73, "Al": -0.36}, "cells": [{"contact_face": "(111)", "contact_strains_percent": [-4.2, -4.2], "area_angstrom2": 57.4, "formula": "C63Al33Au16Si63", "electron_barrier_eV": 1.61, "hole_barrier_eV": 1.3, "interface_energy_J_per_m2": 1.93, "rough_electron_barrier_at_the_opposite_face_eV": 1.83, "k_mesh": [4, 4, 1], "largest_force_eV_per_angstrom": 0.046, "relaxation_settled": true, "thickest_mixed_layer_angstrom": 0.2, "contact_atoms": 49, "contact_atoms_over_3.6_angstrom_from_the_semiconductors": 34, "structure_from_the_learned_potential": {"lattice_angstrom": [[-1.538, 7.993, 0.0], [-6.153, -5.329, 0.0], [-0.603, 2.895, 37.869]], "species": ["Au", "Au", "Au", "Au", "Al", "Al", "Al", "Al", "Al", "Al", "Si", "C", "C", "C", "C", "C", "C", "C", "Si", "Si", "Si", "Si", "Si", "Si", "Si", "C", "C", "C", "C", "C", "C", "C", "Si", "Si", "Si", "Si", "Si", "Si", "Si", "C", "C", "C", "C", "C", "C", "C", "Si", "Si", "Si", "Si", "Si", "Si", "Si", "C", "C", "C", "C", "C", "C", "C", "Si", "Si", "Si", "Si", "Si", "Si", "Si", "C", "C", "C", "C", "C", "C", "C", "Si", "Si", "Si", "Si", "Si", "Si", "Si", "C", "C", "C", "C", "C", "C", "C", "Si", "Si", "Si", "Si", "Si", "Si", "Si", "C", "C", "C", "C", "C", "C", "C", "Si", "Si", "Si", "Si", "Si", "Si", "Si", "C", "C", "C", "C", "C", "C", "C", "Si", "Si", "Si", "Si", "Si", "Si", "Si", "C", "C", "C", "C", "C", "C", "C", "Si", "Si", "Al", "Si", "Si", "Si", "Si", "Al", "Al", "Au", "Au", "Au", "Au", "Al", "Al", "Al", "Al", "Al", "Al", "Al", "Al", "Au", "Au", "Au", "Au", "Al", "Al", "Al", "Al", "Al", "Al", "Al", "Al", "Au", "Au", "Au", "Au", "Al", "Al", "Al", "Al", "Al", "Al", "Al", "Al"], "cartesian_positions_angstrom": [[-5.481, -0.321, -13.904], [-2.407, 2.327, -13.889], [-3.126, 6.337, -13.862], [-5.359, -3.483, -13.951], [-1.346, 0.533, -12.398], [-3.608, -1.777, -12.38], [-7.228, 0.996, -12.363], [-3.406, 4.016, -12.34], [-4.352, 1.269, -12.326], [-6.626, -1.944, -12.326], [-5.922, 3.282, -12.133], [-1.517, 0.86, -10.431], [-3.135, -1.783, -10.418], [-1.501, 6.204, -10.388], [-4.586, 0.909, -10.374], [-3.086, 3.601, -10.379], [-6.191, -1.801, -10.393], [-6.148, 3.544, -10.296], [-1.543, -0.917, -9.83], [-3.05, 1.796, -9.802], [-4.644, -0.879, -9.799], [-6.165, -3.567, -9.769], [-1.548, 4.448, -9.765], [-4.62, 4.459, -9.731], [-6.137, 1.756, -9.726], [-1.543, -0.897, -7.906], [-3.065, 1.783, -7.89], [-4.628, -0.889, -7.886], [-6.16, -3.557, -7.869], [-4.616, 4.448, -7.847], [-1.538, 4.442, -7.862], [-6.149, 1.77, -7.844], [-3.079, -0.001, -7.267], [-0.008, -0.006, -7.247], [-4.623, -2.662, -7.239], [-4.607, 2.664, -7.238], [-1.538, 2.666, -7.238], [-3.074, 5.333, -7.237], [-6.155, -0.005, -7.23], [-4.619, -2.664, -5.342], [-6.154, -0.002, -5.337], [-3.078, -0.001, -5.358], [-4.612, 2.664, -5.342], [-0.005, -0.002, -5.347], [-1.539, 2.664, -5.341], [-3.077, 5.332, -5.341], [-6.155, -3.554, -4.722], [-1.54, 4.441, -4.72], [-4.614, -0.888, -4.722], [-6.154, 1.777, -4.723], [-1.541, -0.887, -4.723], [-3.076, 1.774, -4.723], [-4.616, 4.441, -4.723], [-6.153, -3.553, -2.831], [-1.538, 4.441, -2.831], [-4.615, -0.888, -2.831], [-6.153, 1.776, -2.831], [-1.538, -0.888, -2.831], [-3.077, 1.776, -2.831], [-4.615, 4.441, -2.831], [-1.538, 0.888, -2.204], [-3.077, 3.553, -2.204], [-6.153, -1.776, -2.204], [-1.538, 6.217, -2.204], [-3.077, -1.776, -2.204], [-4.615, 0.888, -2.204], [-6.153, 3.553, -2.204], [-1.538, 0.888, -0.317], [-3.077, 3.553, -0.317], [-6.153, -1.776, -0.317], [-1.538, 6.217, -0.317], [-3.077, -1.776, -0.317], [-4.615, 0.888, -0.317], [-6.153, 3.553, -0.317], [-4.615, -2.664, 0.314], [-6.153, 0.0, 0.314], [-3.077, 0.0, 0.314], [-4.615, 2.664, 0.314], [0.0, 0.0, 0.314], [-1.538, 2.664, 0.314], [-3.077, 5.329, 0.314], [-4.615, -2.664, 2.206], [-6.153, 0.0, 2.206], [-3.077, 0.0, 2.206], [-4.615, 2.664, 2.206], [0.0, 0.0, 2.206], [-1.538, 2.664, 2.206], [-3.077, 5.329, 2.206], [-1.538, 0.888, 2.831], [-3.077, 3.553, 2.831], [-6.153, -1.776, 2.831], [-1.538, 6.217, 2.831], [-3.077, -1.776, 2.831], [-4.615, 0.888, 2.831], [-6.153, 3.553, 2.831], [-1.541, 0.892, 4.716], [-3.072, 3.552, 4.721], [-6.149, -1.776, 4.717], [-1.538, 6.221, 4.722], [-3.08, -1.777, 4.721], [-4.614, 0.89, 4.719], [-6.156, 3.55, 4.718], [-6.156, -3.552, 5.347], [-1.529, 4.442, 5.345], [-4.617, -0.883, 5.353], [-6.15, 1.775, 5.355], [-1.544, -0.882, 5.343], [-3.078, 1.775, 5.355], [-4.617, 4.433, 5.342], [-4.616, 4.427, 7.224], [-1.548, -0.878, 7.224], [-1.523, 4.445, 7.229], [-6.158, -3.55, 7.232], [-4.624, -0.878, 7.245], [-6.146, 1.777, 7.249], [-3.076, 1.772, 7.249], [-3.073, 5.329, 7.818], [-4.611, -2.66, 7.855], [-7.691, 2.661, 7.865], [-1.544, 2.672, 7.878], [-3.088, -0.003, 7.891], [-4.607, 2.657, 7.896], [-6.155, 0.012, 7.906], [-3.071, 5.329, 9.672], [-4.561, -2.632, 9.712], [-1.541, 7.93, 9.73], [-1.597, 2.71, 9.752], [-3.101, -0.009, 9.812], [-4.598, 2.652, 9.824], [-6.161, 0.02, 9.846], [-4.593, 4.476, 10.31], [-1.533, -0.922, 10.324], [-6.151, -3.549, 10.35], [-1.585, 4.451, 10.384], [-4.644, -0.931, 10.45], [-3.033, 1.763, 10.462], [-6.172, 1.83, 10.466], [-2.482, 6.975, 12.699], [-4.724, 4.936, 12.704], [-2.067, 4.335, 12.837], [-2.271, 1.428, 12.887], [-5.22, -1.459, 12.888], [-6.227, 2.624, 12.942], [-6.161, -3.565, 13.997], [-3.193, -0.626, 14.056], [-6.5, 0.408, 14.038], [-3.925, 2.836, 14.082], [-5.306, -1.422, 15.683], [-2.262, 1.358, 15.701], [-6.161, 2.645, 15.671], [-3.013, 5.304, 15.271], [-6.125, -3.594, 16.657], [-2.966, -0.944, 16.597], [-6.878, 0.377, 16.599], [-3.842, 3.148, 16.638], [-4.545, 0.863, 17.58], [-1.528, 3.523, 17.618], [-3.831, -3.094, 17.662], [-0.684, -0.519, 17.637], [-6.124, -3.613, 19.271], [-2.99, -0.916, 19.239], [-6.831, 0.364, 19.236], [-3.855, 3.159, 19.259], [-0.668, -0.548, 20.27], [-3.868, -3.055, 20.324], [-1.512, 3.496, 20.218], [-4.525, 0.883, 20.187], [-5.414, -1.248, 21.371], [-2.185, 1.222, 21.206], [-6.091, 2.65, 21.252], [-3.051, 5.274, 21.271], [-0.713, -0.527, 22.91], [-3.81, -3.132, 22.877], [-1.636, 3.393, 22.736], [-4.412, 1.036, 22.718]]}, "structure_relaxed_in_r2scan": {"lattice_angstrom": [[-1.538, 7.993, 0.0], [-6.153, -5.329, 0.0], [-0.641, 2.926, 37.861]], "species": ["Au", "Au", "Au", "Au", "Al", "Al", "Al", "Al", "Al", "Al", "Si", "C", "C", "C", "C", "C", "C", "C", "Si", "Si", "Si", "Si", "Si", "Si", "Si", "C", "C", "C", "C", "C", "C", "C", "Si", "Si", "Si", "Si", "Si", "Si", "Si", "C", "C", "C", "C", "C", "C", "C", "Si", "Si", "Si", "Si", "Si", "Si", "Si", "C", "C", "C", "C", "C", "C", "C", "Si", "Si", "Si", "Si", "Si", "Si", "Si", "C", "C", "C", "C", "C", "C", "C", "Si", "Si", "Si", "Si", "Si", "Si", "Si", "C", "C", "C", "C", "C", "C", "C", "Si", "Si", "Si", "Si", "Si", "Si", "Si", "C", "C", "C", "C", "C", "C", "C", "Si", "Si", "Si", "Si", "Si", "Si", "Si", "C", "C", "C", "C", "C", "C", "C", "Si", "Si", "Si", "Si", "Si", "Si", "Si", "C", "C", "C", "C", "C", "C", "C", "Si", "Si", "Al", "Si", "Si", "Si", "Si", "Al", "Al", "Au", "Au", "Au", "Au", "Al", "Al", "Al", "Al", "Al", "Al", "Al", "Al", "Au", "Au", "Au", "Au", "Al", "Al", "Al", "Al", "Al", "Al", "Al", "Al", "Au", "Au", "Au", "Au", "Al", "Al", "Al", "Al", "Al", "Al", "Al", "Al"], "cartesian_positions_angstrom": [[-5.482, -0.333, -13.958], [-2.411, 2.3, -13.946], [-3.14, 6.339, -13.937], [-5.406, -3.483, -13.951], [-1.302, 0.574, -12.389], [-3.552, -1.872, -12.364], [-7.271, 1.004, -12.377], [-3.409, 3.949, -12.332], [-4.437, 1.276, -12.322], [-6.588, -1.919, -12.299], [-5.952, 3.326, -12.118], [-1.518, 0.866, -10.424], [-3.13, -1.779, -10.404], [-1.498, 6.209, -10.395], [-4.587, 0.913, -10.369], [-3.088, 3.601, -10.374], [-6.189, -1.795, -10.376], [-6.152, 3.55, -10.286], [-1.539, -0.911, -9.82], [-3.05, 1.798, -9.795], [-4.64, -0.875, -9.788], [-6.167, -3.561, -9.749], [-1.547, 4.453, -9.758], [-4.618, 4.46, -9.718], [-6.137, 1.762, -9.717], [-1.539, -0.898, -7.903], [-3.062, 1.782, -7.888], [-4.626, -0.886, -7.884], [-6.159, -3.556, -7.862], [-4.615, 4.449, -7.843], [-1.538, 4.445, -7.861], [-6.147, 1.77, -7.843], [-3.076, -0.002, -7.264], [-0.005, -0.005, -7.244], [-4.621, -2.66, -7.237], [-4.605, 2.664, -7.237], [-1.537, 2.668, -7.236], [-3.073, 5.332, -7.234], [-6.154, -0.005, -7.228], [-4.617, -2.664, -5.342], [-6.152, -0.003, -5.337], [-3.076, -0.001, -5.357], [-4.611, 2.664, -5.343], [-0.003, -0.002, -5.347], [-1.539, 2.666, -5.342], [-3.074, 5.332, -5.34], [-6.155, -3.553, -4.721], [-1.538, 4.441, -4.718], [-4.613, -0.888, -4.721], [-6.153, 1.776, -4.722], [-1.54, -0.887, -4.721], [-3.075, 1.774, -4.722], [-4.614, 4.442, -4.721], [-6.153, -3.553, -2.831], [-1.538, 4.441, -2.831], [-4.615, -0.888, -2.831], [-6.153, 1.776, -2.831], [-1.538, -0.888, -2.831], [-3.077, 1.776, -2.831], [-4.615, 4.441, -2.831], [-1.538, 0.888, -2.204], [-3.077, 3.553, -2.204], [-6.153, -1.776, -2.204], [-1.538, 6.217, -2.204], [-3.077, -1.776, -2.204], [-4.615, 0.888, -2.204], [-6.153, 3.553, -2.204], [-1.538, 0.888, -0.317], [-3.077, 3.553, -0.317], [-6.153, -1.776, -0.317], [-1.538, 6.217, -0.317], [-3.077, -1.776, -0.317], [-4.615, 0.888, -0.317], [-6.153, 3.553, -0.317], [-4.615, -2.664, 0.314], [-6.153, 0.0, 0.314], [-3.077, 0.0, 0.314], [-4.615, 2.664, 0.314], [0.0, 0.0, 0.314], [-1.538, 2.664, 0.314], [-3.077, 5.329, 0.314], [-4.615, -2.664, 2.206], [-6.153, 0.0, 2.206], [-3.077, 0.0, 2.206], [-4.615, 2.664, 2.206], [0.0, 0.0, 2.206], [-1.538, 2.664, 2.206], [-3.077, 5.329, 2.206], [-1.538, 0.888, 2.831], [-3.077, 3.553, 2.831], [-6.153, -1.776, 2.831], [-1.538, 6.217, 2.831], [-3.077, -1.776, 2.831], [-4.615, 0.888, 2.831], [-6.153, 3.553, 2.831], [-1.534, 0.892, 4.717], [-3.066, 3.552, 4.721], [-6.143, -1.775, 4.718], [-1.532, 6.221, 4.723], [-3.073, -1.777, 4.722], [-4.608, 0.89, 4.721], [-6.15, 3.55, 4.719], [-6.148, -3.552, 5.348], [-1.522, 4.443, 5.344], [-4.609, -0.882, 5.353], [-6.142, 1.776, 5.354], [-1.537, -0.881, 5.345], [-3.069, 1.776, 5.353], [-4.608, 4.433, 5.341], [-4.6, 4.429, 7.221], [-1.534, -0.879, 7.228], [-1.509, 4.446, 7.23], [-6.141, -3.55, 7.236], [-4.608, -0.878, 7.251], [-6.129, 1.778, 7.25], [-3.062, 1.772, 7.25], [-3.058, 5.33, 7.821], [-4.59, -2.661, 7.853], [-7.675, 2.659, 7.862], [-1.529, 2.673, 7.87], [-3.071, -0.002, 7.898], [-4.589, 2.66, 7.896], [-6.139, 0.014, 7.905], [-3.045, 5.326, 9.673], [-4.524, -2.636, 9.711], [-1.52, 7.927, 9.728], [-1.573, 2.71, 9.757], [-3.074, -0.009, 9.832], [-4.574, 2.654, 9.833], [-6.134, 0.022, 9.862], [-4.559, 4.473, 10.323], [-1.504, -0.93, 10.343], [-6.12, -3.55, 10.282], [-1.554, 4.452, 10.352], [-4.618, -0.941, 10.444], [-3.013, 1.766, 10.452], [-6.147, 1.838, 10.458], [-2.515, 6.977, 12.696], [-4.758, 4.906, 12.717], [-2.116, 4.275, 12.779], [-2.321, 1.41, 12.916], [-5.215, -1.436, 12.884], [-6.242, 2.596, 12.947], [-6.17, -3.584, 13.975], [-3.202, -0.637, 14.091], [-6.608, 0.388, 14.006], [-3.96, 2.839, 14.094], [-5.37, -1.421, 15.658], [-2.301, 1.354, 15.698], [-6.211, 2.635, 15.647], [-3.122, 5.326, 15.203], [-6.155, -3.587, 16.617], [-3.052, -0.914, 16.623], [-6.974, 0.37, 16.563], [-3.888, 3.144, 16.663], [-4.634, 0.856, 17.555], [-1.56, 3.511, 17.594], [-3.863, -3.08, 17.636], [-0.749, -0.499, 17.603], [-6.152, -3.616, 19.241], [-3.06, -0.927, 19.244], [-6.905, 0.371, 19.224], [-3.87, 3.124, 19.27], [-0.734, -0.513, 20.238], [-3.886, -3.089, 20.274], [-1.52, 3.491, 20.181], [-4.601, 0.868, 20.139], [-5.418, -1.263, 21.366], [-2.266, 1.25, 21.157], [-6.143, 2.632, 21.212], [-3.058, 5.286, 21.23], [-0.756, -0.517, 22.869], [-3.762, -3.219, 22.788], [-1.656, 3.398, 22.689], [-4.482, 1.023, 22.687]]}}], "run_times": ["structure search with the learned potential PET-MAD (175 atoms): 1,051 s on 16 vCPUs (AMD EPYC).", "r²SCAN relaxation in our DFT code (175 atoms): 187 s on 16 vCPUs (AMD EPYC).", "r²SCAN single point in our DFT code (175 atoms): 512 s on 16 vCPUs (AMD EPYC)."]}